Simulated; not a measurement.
{"material": "Al0.67Sc0.33N with Ca on 8.33% of the cation sites and Hf on 8.33% of the cation sites, stress-free", "wanted": "its permittivity, stiffness and piezoelectric constants", "series": ["Wurtzites with 4 Ca on cation sites and 4 Hf on cation sites, in a cell of 48 formula units, stress-free: the host changes", "Al0.67Sc0.33N with 4 X on cation sites and 4 Hf on cation sites, in a cell of 48 formula units, stress-free: the element X changes", "Al0.67Sc0.33N with 4 Ca on cation sites and 4 X on cation sites, in a cell of 48 formula units, stress-free: the element X changes", "Al0.67Sc0.33N with n Ca on cation sites and n Hf on cation sites, in a cell of 48 formula units, stress-free: the number n changes"], "method": "Plane-wave PAW DFT in our DFT code, at 0 K, in a neutral periodic cell of 48 formula units, Al24Sc16Hf4Ca4N48, with a smooth cutoff centred at 570 eV (510 in HSE06). Structures were searched with the learned potential PET-MAD, and relaxed on the forces of r²SCAN+rVV10. The cations are in one fixed quasi-random arrangement. The cell's a and c are relaxed, and it keeps its hexagonal shape. Values in r²SCAN, PBEsol, LDA and HSE06 are each relaxed again in that functional, on its own lattice. Gaps are between the last filled and the first empty level on four k-points that include Γ, after a search for lower electronic states. Optical permittivities and Born charges are by perturbation theory, on k-points that our DFT code refines. The ions' harmonic response, the stiffness and the Berry phases are by finite differences on the k-point (¼, ¼, ¼), and in HSE06 on those four points.", "definitions": "Permittivities are relative and at fixed strain, stiffnesses are at fixed field, and piezoelectric constants are the proper ones. All are those of one domain, with no part from moving walls, hopping defects or a change of phase. Axis 3 is c, from a cation to the anion that it bonds along c, and the tensors are averaged about it. d33f = e33/C33 and e31f = e31 − e33·C13/C33 are a clamped film's, kt² = e33²/(e33² + ε₀·ε33·C33), and the sound speed is the longitudinal one at open circuit. The effective polar frequency is that at which one vibration with all the Born charges' strength would give the ions' part of the permittivity. The shifts are means along axis 3, for a field or a strain along it, and linearity is tested only there. Coordinations are Hoppe's effective ones.", "known_errors": ["Mean errors of r²SCAN+rVV10 against measurements at room temperature, with marks that were set beforehand: undoped wurtzites' stiffness, 5% on 15 values (mark 10%); undoped wurtzites' piezoelectric constants, 17% on 6 values (mark 20%); undoped wurtzites' static permittivity, 8% on 5 values (mark 15%); AlScN's stiffness, 5% on 14 values (mark 10%) and 8% on 6 changes with doping (mark 50%); AlScN's piezoelectric constants e, 10% on 11 values (mark 20%) and 22% on 2 changes with doping (mark 50%); AlScN's piezoelectric constants d, 13% on 7 values (mark 30%); d33 in wurtzite alloys other than AlScN, 57% on 4 values (mark 30%), which misses; their gain in d33, 37% on 6 changes with doping (mark 50%); AlN alloys' coupling, 36% on 7 values (mark 30%) and 65% on 2 changes with doping (mark 50%), which misses; AlN alloys' sound speed, 6% on 5 values (mark 7%) and 20% on 3 changes with doping (mark 50%); AlN alloys' static permittivity, 19% on 8 values (mark 20%); wurtzites' optical permittivity, 12% on 11 values (mark 10%) and 37% on 5 changes with doping (mark 50%), which misses.", "For AlN and its alloys alone, the sizes were off by these amounts: static permittivity −35 to +15% (9 values); constants e −13 to +24% (14 values); constants d −22 to +28% (9 values); coupling −4 to +94% (7 values); stiffness −16 to +14% (19 values); optical permittivity −6 to −3% (3 values).", "Most alloys' measured values are films' or resonators', and laboratories differ by up to about half, so that error may not all be the method's. Strained films, GaN's piezoelectric constants and hosts other than AlN, GaN and ZnO weren't checked against measurements.", "Against denser k-meshes, in three alloys, the semilocal permittivities, stiffnesses and e33 moved by 0.2% at most, and the shears' e by under 2%.", "In 8 polar cells VASP, along our DFT code's patterns of shifts, differed on average by 12.6% in the ions' part of ε33, 1.2% in e33 and 0.3% in C33.", "In 12 nitride alloys, the standard deviation between two or three quasi-random arrangements was 0 to 8% in e33, 1 to 12% in d33f and 0 to 5% in ε33."], "doubts": ["Some of these results are doubtful; see the notes after them."], "phases": {"wurtzite": {"static_permittivity_33": {"r²SCAN+rVV10": 15.88, "r²SCAN": 15.55, "PBEsol": 18.64, "LDA": 21.51, "HSE06": 15.66}, "static_permittivity_11": {"r²SCAN+rVV10": 10.15, "r²SCAN": 10.2, "PBEsol": 10.79, "LDA": 10.7, "HSE06": 9.92}, "optical_permittivity_33": {"r²SCAN+rVV10": 5.59, "r²SCAN": 5.55, "PBEsol": 6.22, "LDA": 6.29, "HSE06": 5.26}, "optical_permittivity_11": {"r²SCAN+rVV10": 5.3, "r²SCAN": 5.27, "PBEsol": 5.81, "LDA": 5.84, "HSE06": 4.99}, "e33_C_per_m2": {"r²SCAN+rVV10": 3.22, "r²SCAN": 3.02, "PBEsol": 3.76, "LDA": 4.54, "HSE06": 3.19}, "e31_C_per_m2": {"r²SCAN+rVV10": -0.77, "r²SCAN": -0.72, "PBEsol": -0.86, "LDA": -0.99, "HSE06": -0.74}, "e15_C_per_m2": {"r²SCAN+rVV10": -0.2, "r²SCAN": -0.19, "PBEsol": -0.18, "LDA": -0.15, "HSE06": -0.19}, "d33_pm_per_V": {"r²SCAN+rVV10": 57.0, "r²SCAN": 46.9, "PBEsol": 130.3, "LDA": 336.3, "HSE06": 55.4}, "d31_pm_per_V": {"r²SCAN+rVV10": -19.8, "r²SCAN": -16.4, "PBEsol": -44.0, "LDA": -108.7, "HSE06": -19.2}, "d15_pm_per_V": {"r²SCAN+rVV10": -2.0, "r²SCAN": -2.0, "PBEsol": -1.8, "LDA": -1.3, "HSE06": -1.9}, "d33f_pm_per_V": {"r²SCAN+rVV10": 21.6, "r²SCAN": 19.54, "PBEsol": 31.91, "LDA": 43.58, "HSE06": 21.49}, "e31f_C_per_m2": {"r²SCAN+rVV10": -3.64, "r²SCAN": -3.24, "PBEsol": -5.07, "LDA": -7.1, "HSE06": -3.56}, "thickness_coupling_kt2_percent": {"r²SCAN+rVV10": 33.1, "r²SCAN": 30.0, "PBEsol": 42.1, "LDA": 50.9, "HSE06": 33.1}, "C33_GPa": {"r²SCAN+rVV10": 149, "r²SCAN": 155, "PBEsol": 118, "LDA": 104, "HSE06": 149}, "C11_GPa": {"r²SCAN+rVV10": 266, "r²SCAN": 265, "PBEsol": 256, "LDA": 271, "HSE06": 268}, "C12_GPa": {"r²SCAN+rVV10": 153, "r²SCAN": 148, "PBEsol": 154, "LDA": 172, "HSE06": 149}, "C13_GPa": {"r²SCAN+rVV10": 133, "r²SCAN": 129, "PBEsol": 132, "LDA": 140, "HSE06": 131}, "C44_GPa": {"r²SCAN+rVV10": 100, "r²SCAN": 98, "PBEsol": 100, "LDA": 113, "HSE06": 101}, "sound_speed_along_c_km_per_s": {"r²SCAN+rVV10": 7.37, "r²SCAN": 7.38, "PBEsol": 7.03, "LDA": 7.06, "HSE06": 7.38}, "gap_eV": {"r²SCAN+rVV10": 2.45, "r²SCAN": 2.47, "PBEsol": 2.11, "LDA": 2.03, "HSE06": 3.31}, "lattice_constants_A": {"r²SCAN+rVV10": [3.387, 4.962], "r²SCAN": [3.386, 4.996], "PBEsol": [3.404, 4.879], "LDA": [3.402, 4.727], "HSE06": [3.388, 4.972]}, "what_explains_them_in_r²SCAN+rVV10": {"c_over_a": 1.465, "mean_u": 0.4095, "least_and_most_buckling_of_a_column_A": [0.21, 0.64], "volume_per_cation_site_A3": 24.64, "density_g_per_cm3": 4.09, "by_element": {"Al": {"coordination": 3.9, "bond_A": 1.914, "bader_charge_e": 2.49, "born_charge_11_33_e": [2.7, 2.76], "shift_against_N_pm_per_MV_per_cm": 0.37, "shift_against_N_pm_per_percent_of_strain": 1.47}, "Sc": {"coordination": 4.0, "bond_A": 2.094, "bader_charge_e": 1.88, "born_charge_11_33_e": [3.01, 3.32], "shift_against_N_pm_per_MV_per_cm": 0.55, "shift_against_N_pm_per_percent_of_strain": 2.27}, "Hf": {"coordination": 4.1, "bond_A": 2.068, "bader_charge_e": 2.32, "born_charge_11_33_e": [3.6, 4.33], "shift_against_N_pm_per_MV_per_cm": 0.52, "shift_against_N_pm_per_percent_of_strain": 2.07}, "Ca": {"coordination": 4.1, "bond_A": 2.283, "bader_charge_e": 1.43, "born_charge_11_33_e": [2.15, 2.22], "shift_against_N_pm_per_MV_per_cm": 0.4, "shift_against_N_pm_per_percent_of_strain": 1.89}, "N": {"coordination": 3.6, "bond_A": 1.982, "bader_charge_e": -2.18, "born_charge_11_33_e": [-2.83, -3.03]}}, "largest_shear_stress_that_the_held_shape_leaves_GPa": 0.5, "effective_polar_frequency_11_33_per_cm": [575, 421], "ions'_part_of_the_permittivity_33": {"linear": 10.28, "between fields of ±1 MV/cm": 10.28}, "with_the_ions_clamped": {"e33_C_per_m2": -0.44, "C33_GPa": 329}, "ions'_part_of_e33_C_per_m2": {"linear": 3.65, "between strains of ±0.5%": 3.66}}}}, "changes": {"from": "AlN with Sc on 33.3% of the cation sites, stress-free", "the wurtzite phase's static permittivity along c": {"r²SCAN+rVV10": 2.95, "r²SCAN": 2.66, "PBEsol": 4.73, "LDA": 7.75, "HSE06": 2.88, "methods_agree_on_the_sign": "yes"}, "the wurtzite phase's e33, in C/m²": {"r²SCAN+rVV10": 0.7, "r²SCAN": 0.61, "PBEsol": 1.07, "LDA": 1.69, "HSE06": 0.66, "methods_agree_on_the_sign": "yes"}, "the wurtzite phase's d33 with its plane clamped, in pm/V": {"r²SCAN+rVV10": 9.54, "r²SCAN": 8.22, "PBEsol": 17.39, "LDA": 28.29, "HSE06": 9.32, "methods_agree_on_the_sign": "yes"}, "the wurtzite phase's thickness coupling kt², in %": {"r²SCAN+rVV10": 12.1, "r²SCAN": 10.7, "PBEsol": 18.1, "LDA": 24.5, "HSE06": 11.7, "methods_agree_on_the_sign": "yes"}, "the wurtzite phase's C33, in GPa": {"r²SCAN+rVV10": -60, "r²SCAN": -58, "PBEsol": -67, "LDA": -83, "HSE06": -59, "methods_agree_on_the_sign": "yes"}}, "r²SCAN+rVV10_structure_of_the_wurtzite_phase": {"cell_A": [[10.16, 0.0, 0.0], [0.0, 11.732, 0.0], [0.0, 0.0, 9.924]], "fractional_positions": {"Al": "0.0023 0.0082 0.0053; 0.1657 0.2374 0.0126; 0.9916 0.1557 0.2493; 0.9954 0.0062 0.5027; 0.9957 0.1563 0.7580; 0.1601 0.9302 0.2565; 0.0028 0.5002 0.5098; 0.0010 0.6774 0.7611; 0.1600 0.9241 0.7540; 0.3436 0.1663 0.2586; 0.5056 0.4071 0.2689; 0.5158 0.2513 0.5027; 0.3421 0.4959 0.0167; 0.4969 0.7538 0.0037; 0.5032 0.9190 0.2533; 0.4955 0.7502 0.5041; 0.4969 0.9174 0.7587; 0.8400 0.2389 0.0026; 0.6675 0.1675 0.2504; 0.8310 0.2415 0.5041; 0.6733 0.1573 0.7601; 0.8329 0.9300 0.2532; 0.6655 0.4978 0.4957; 0.8402 0.9266 0.7605", "Sc": "0.1650 0.4077 0.2336; 0.9960 0.4925 0.9920; 0.1672 0.7612 0.9913; 0.1645 0.7583 0.5024; 0.3264 0.0000 0.0072; 0.4970 0.2508 0.9969; 0.3367 0.9940 0.4838; 0.3356 0.1582 0.7385; 0.4987 0.4101 0.7337; 0.3368 0.6785 0.2396; 0.3311 0.5027 0.4796; 0.3331 0.6695 0.7516; 0.6659 0.0006 0.9902; 0.8304 0.3991 0.2661; 0.8296 0.7647 0.9949; 0.6580 0.6708 0.2581", "Hf": "0.1605 0.2428 0.4839; 0.1702 0.4098 0.7587; 0.8364 0.4035 0.7315; 0.6680 0.6772 0.7383", "Ca": "0.9995 0.6690 0.2397; 0.6644 0.0082 0.4972; 0.6648 0.4965 0.9991; 0.8395 0.7584 0.4892", "N": "0.0012 0.0037 0.1940; 0.1670 0.2280 0.2125; 0.9849 0.1653 0.4417; 0.1500 0.4117 0.4545; 0.0003 0.0036 0.6967; 0.1483 0.2421 0.6932; 0.0051 0.1675 0.9495; 0.1807 0.4043 0.9711; 0.9909 0.4795 0.1938; 0.1796 0.7798 0.1990; 0.0197 0.6485 0.4694; 0.1511 0.9343 0.4466; 0.0066 0.5084 0.7164; 0.1581 0.7611 0.7243; 0.9979 0.6663 0.9557; 0.1522 0.9331 0.9422; 0.3363 0.0073 0.2238; 0.4991 0.2501 0.2094; 0.3505 0.1778 0.4567; 0.5090 0.4099 0.4678; 0.3316 0.9866 0.7030; 0.5197 0.2343 0.6967; 0.3202 0.1693 0.9478; 0.4755 0.4141 0.9378; 0.3488 0.4910 0.2157; 0.5010 0.7668 0.1910; 0.3393 0.6747 0.4587; 0.4932 0.8961 0.4387; 0.3243 0.4980 0.6916; 0.4979 0.7647 0.6959; 0.3423 0.6560 0.9689; 0.4876 0.9065 0.9473; 0.6601 0.0077 0.2098; 0.8351 0.2298 0.1915; 0.6725 0.1970 0.4350; 0.8404 0.4127 0.4876; 0.6656 0.9956 0.7363; 0.8350 0.2251 0.6942; 0.6782 0.1744 0.9477; 0.8437 0.3887 0.9340; 0.6604 0.4890 0.2352; 0.8134 0.7734 0.2069; 0.6445 0.6558 0.4754; 0.8529 0.9380 0.4363; 0.6723 0.5008 0.7031; 0.8443 0.7635 0.7302; 0.6520 0.6849 0.9430; 0.8499 0.9359 0.9491"}}, "notes_on_the_results": {"doubts": ["The wurtzite phase's softest strain has a modulus of 49 GPa in r²SCAN+rVV10, 53 GPa in r²SCAN, 27 GPa in PBEsol, 12 GPa in LDA and 51 GPa in HSE06, so the constants d that involve it are uncertain.", "The methods disagree widely on the wurtzite phase's d33 with its plane clamped, in pm/V: from 19.54 to 43.58."]}, "run_times": ["one phase's search with PET-MAD, and its r²SCAN+rVV10 relaxations in our DFT code, 2 runs (96 atoms): 220 to 255 s each on 8 vCPUs (Intel Xeon).", "r²SCAN+rVV10 relaxations and responses to fields and strains, for 1 phase, in our DFT code (96 atoms): 2,600 s on 16 vCPUs (Intel Xeon).", "the phases relaxed again in r²SCAN, in our DFT code, with steps from PET-MAD (96 atoms): 93 s on 8 vCPUs (Intel Xeon).", "r²SCAN relaxations and responses to fields and strains, for 1 phase, in our DFT code (96 atoms): 1,697 s on 16 vCPUs (Intel Xeon).", "the phases relaxed again in PBEsol, in our DFT code, with steps from PET-MAD (96 atoms): 138 s on 8 vCPUs (Intel Xeon).", "PBEsol relaxations and responses to fields and strains, for 1 phase, in our DFT code (96 atoms): 1,151 s on 16 vCPUs (Intel Xeon).", "the phases relaxed again in LDA, in our DFT code, with steps from PET-MAD (96 atoms): 161 s on 8 vCPUs (Intel Xeon).", "LDA relaxations and responses to fields and strains, for 1 phase, in our DFT code (96 atoms): 1,107 s on 16 vCPUs (Intel Xeon).", "HSE06 relaxations and responses to fields and strains, for 1 phase, in our DFT code (96 atoms): 6,314 s on 16 vCPUs (AMD EPYC)."]}